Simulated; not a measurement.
{"formula": "Rb2MnCl4F2", "space_group": "I4/mmm", "property": "relaxed structure and formation energy", "method": {"name": "r²SCAN+U+rVV10 (U = 1.7 eV on Mn)", "program": "dft", "known_error": "On oxides and halides with a U in our tests, it missed measured formation enthalpies by 0.03 eV per atom and volumes by 2% on average. Its competing phases and elements may have used any of our builds. Put on one zero, their energies agreed within 0.13 meV per atom in nine of ten, but about one magnetic run in fifty ended in another state."}, "notes": ["A learned potential took the relaxation's first steps, and DFT finished it. No distortion of lower symmetry was looked for, except any that an order of spins or orbitals brings, so the crystal may be unstable against one.", "The hull is built from a list of measured and predicted phases of these elements, in the same method. Most of those were relaxed by a learned potential and then loosely by DFT, which in a few left the potential's cell as it was.", "The energies of the metals with a U, and of O₂, F₂ and Cl₂, each have a shift that is fitted to measured formation enthalpies.", "In our tests on fluorides of Cr and Co, the method favoured the metal's higher valence by about 0.2 eV per metal atom, which bears on the energy above the hull.", "The formation energy is relative to bcc Rb, Mn's fitted energy, Cl₂'s fitted energy and F₂'s fitted energy.", "Our list of phases has no other structure of this formula, so none was compared.", "Its gap is called direct or indirect in the zone of the magnetic cell, which is twice as large as the crystal's primitive cell and folds its bands.", "In our tests on five chlorides and bromides, the gap in r²SCAN with a U was up to 1.5 eV too narrow. We have tested no fluoride, whose gap may be several eV too narrow.", "r²SCAN+U+rVV10 can choose the wrong magnetic order, or give one to a crystal that really has none."], "values": {"formation_energy_eV_per_atom": -2.06, "energy_above_hull_meV_per_atom": 38, "band_gap_eV": 1.29, "gap_is_direct": true, "least_direct_gap_eV": 1.29, "density_g_per_cm3": 3.16, "volume_Å3_per_atom": 23.72, "magnetic_order": "antiferromagnetic", "kind_of_order_is_decided_in_this_method": true, "net_moment_μB_per_formula_unit": 0.0, "dimensions_of_bonding": 3, "is_polar": false, "nearest_neighbours_Å": {"Mn–F": 1.81, "Mn–Cl": 2.29, "Rb–Cl": 3.35}, "neighbours": {"Rb": "8 Cl at 3.35 Å and 4 F at 3.41 Å [RbCl₈F₄ cuboctahedron]", "Mn": "2 F at 1.81 Å (180° apart) and 4 Cl at 2.29 Å [MnF₂Cl₄ octahedron]", "Cl": "1 Mn at 2.29 Å and 4 Rb at 3.35 Å", "F": "1 Mn at 1.81 Å and 4 Rb at 3.41 Å"}, "lowest_mixture_of_other_formulas": [{"formula": "Rb2MnCl6", "space_group": "Fm-3m", "share_of_atoms": 0.667, "formation_energy_eV_per_atom": -1.671, "structure_is_from": "the Materials Project"}, {"formula": "Rb2MnF6", "space_group": "P6_3mc", "share_of_atoms": 0.333, "formation_energy_eV_per_atom": -2.951, "structure_is_from": "the Materials Project"}], "energy_above_that_mixture_meV_per_atom": 38}, "structure": {"cell": {"a": 6.729, "c": 9.429}, "sites": [["Rb", "4d", 0, 0.5, 0.25], ["Mn", "2a", 0, 0, 0], ["Cl", "8h", 0.2409, 0.2409, 0], ["F", "4e", 0, 0, 0.1915]], "relaxed_in": "r²SCAN+U+rVV10 (U = 1.7 eV on Mn)", "before_relaxation": {"source": "a calculated one, made by putting other elements into a structure from the Materials Project or the Crystallography Open Database and relaxing it with the learned potential PET-OMat", "space_group": "I4/mmm", "cell": {"a": 6.973, "c": 9.812}, "sites": [["Rb", "4d", 0, 0.5, 0.25], ["Mn", "2a", 0, 0, 0], ["Cl", "8h", 0.2353, 0.2353, 0], ["F", "4e", 0, 0, 0.1874]]}}, "notes_on_the_results": {"notes": ["Occupations of the d shells' natural orbitals, out of 1 for each spin, with U = 1.7 eV on Mn: Mn, majority 1.00, 0.99 × 2, 0.64, 0.46 and minority 0.34, 0.30, 0.11 × 2, 0.10."]}, "run_times": {"relaxation_and_ground_state": ["r²SCAN+U+rVV10 single point, 7 runs (spin-polarised): from 6 s (9 atoms, 3×3×3 k-mesh, light settings) to 18 s (9 atoms, 192 k-points) on 4 vCPUs (Intel Xeon), summing to 83 s.", "r²SCAN+U+rVV10 single point (18 atoms, 96 k-points, spin-polarised): 17 s on 16 vCPUs (Intel Xeon).", "r²SCAN+U+rVV10 relaxation (9 atoms, 75 k-points, spin-polarised, 6 steps): 6 s on 16 vCPUs (AMD EPYC).", "r²SCAN+U+rVV10 single point (9 atoms, 3×3×3 k-mesh, light settings): 56 s on 4 vCPUs (Intel Xeon).", "r²SCAN+U+rVV10 single point with band energies, 2 runs (18 atoms, 96 k-points, spin-polarised): 18 s (bands at 42 k-points) and 33 s (bands at 8 k-points) on 16 vCPUs (Intel Xeon).", "Together these used 29 vCPU-minutes."]}}